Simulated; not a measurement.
{"material": "β-Al₀.₅In₀.₅GaO₃/β-AlGaO₃ on β-Ga₂O₃(001)", "family": "junctions of β-Ga₂O₃'s alloys", "design": {"substrate": "beta-Ga2O3", "face": "001", "first": "beta-Al0.5In0.5GaO3", "second": "beta-AlGaO3"}, "junction": "β-Al₀.₅In₀.₅GaO₃/β-AlGaO₃ on β-Ga₂O₃(001)", "structure": "β-gallia", "substrate": "β-Ga₂O₃", "face": "(001)", "method": {"program": "dft", "version": "0.2.0 for most permittivities and relaxations of superlattices", "settings": "PAW at 520 eV. Each layer is relaxed in r²SCAN as a strained bulk crystal. Its band edges are those of a dielectric-dependent hybrid, which is PBE0 with its share of exact exchange set once to the inverse of the layer's electronic permittivity in r²SCAN. r²SCAN adds the shifts from a finer k-mesh and from spin–orbit coupling. The potentials at the atoms of an r²SCAN superlattice line up the two layers, whose middles are held while the interfaces relax, and the barriers are the mean of its two interfaces'."}, "check_against_measurements": {"summary": "The barrier for electrons was compared with 10 measured junctions of β-(Al,Ga)₂O₃ on β-Ga₂O₃ (Bhuiyan et al., 2020, 2021 and 2023; Wakabayashi et al., 2018), each a valence offset from photoemission plus measured gaps, with up to 52% Al, which was rounded to eighths. Its mean error was 0.07 eV in a value and 0.12 eV in a change between two junctions, but nine of the ten come from one laboratory and are uncertain by 0.15 to 0.2 eV, and four are on (100), which isn't offered here since its calculated value depends by up to 0.2 eV on where the alloy's cell is cut. The barrier for holes, on which the type of alignment rests, failed its check, and the face's effect, alloys with In or more Al, other substrates and the gaps are unchecked.", "properties": {"barrier for electrons": {"bar": "met", "least_change_taken_as_resolved": "0.2 eV"}}, "failed": {"barrier for holes": "an error in a change of 0.133 eV, against a bar of 0.06 and 0.125 for predicting no change"}}, "warnings": "An alloy is one small ordered cell, the interfaces are undoped, and the atoms don't vibrate. Whether a layer could be grown, or would relax its strain, separate or take another structure, is untested.", "definitions": "The barrier for electrons is the second layer's conduction edge less the first's, and that for holes is the first's valence edge less the second's. Of the four methods, the last is the result, and the only one that the check against measurements speaks of. The substrate only sets the lattice in the plane. Strain is positive under tension, against a lattice that in an alloy is interpolated linearly between calculated ones.", "barriers_from_the_first_layer_into_the_second_eV": {"r²SCAN": {"electrons": 0.819, "holes": 0.12}, "HSE06": {"electrons": 0.833, "holes": 0.155}, "dielectric-dependent hybrid": {"electrons": 0.925, "holes": 0.306}, "that hybrid with spin–orbit coupling": {"electrons": 0.924, "holes": 0.305}}, "calculated_alignment": "straddling (type I)", "layers": [{"material": "β-Al₀.₅In₀.₅GaO₃", "is_an_ordered_model_of_an_alloy": true, "strains_along_the_cell_vectors_in_the_plane_percent": [-2.02, -1.97], "principal_strains_in_the_plane_percent": [-2.02, -1.97], "strain_along_the_growth_percent": 1.73, "mean_bonds_A": {"In–O": 2.13, "Al–O": 1.955, "Ga–O in tetrahedra": 1.841}, "electronic_permittivity_r2scan": 3.63, "share_of_exact_exchange": 0.276, "orbitals_of_the_edges_r2scan": {"valence": {"O 2p": 0.984, "Ga 3d": 0.01}, "conduction": {"O 2s": 0.281, "O 2p": 0.089, "In 5s": 0.232, "In 5p": 0.013, "Al 3s": 0.072, "Ga 4s": 0.302, "Ga 4p": 0.009}}, "gap_eV": {"r²SCAN": 2.763, "HSE06": 3.837, "dielectric-dependent hybrid": 4.813, "that hybrid with spin–orbit coupling": 4.815}, "structure_before_relaxing_A": {"symbols": ["O", "O", "O", "O", "O", "O", "O", "O", "O", "O", "O", "O", "In", "Al", "In", "Al", "Ga", "Ga", "Ga", "Ga"], "cell": [[12.254, 0.0, 0.0], [0.0, 3.039, 0.0], [-1.325409, 0.0, 5.788433]], "positions": [[1.876115, 0.0, 0.636728], [8.003115, 1.5195, 0.636728], [5.737354, 0.0, 1.487627], [11.864354, 1.5195, 1.487627], [9.554854, 0.0, 2.529545], [3.427854, 1.5195, 2.529545], [1.373737, 0.0, 3.258888], [7.500737, 1.5195, 3.258888], [5.191237, 0.0, 4.300806], [-0.935763, 1.5195, 4.300806], [9.052476, 0.0, 5.151705], [2.925476, 1.5195, 5.151705], [7.671462, 0.0, 1.817568], [1.544462, 1.5195, 1.817568], [3.257129, 0.0, 3.970865], [9.384129, 1.5195, 3.970865], [10.879431, 0.0, 1.186629], [4.752431, 1.5195, 1.186629], [0.04916, 0.0, 4.601804], [6.17616, 1.5195, 4.601804]]}, "structure_after_relaxing_A": {"symbols": ["O", "O", "O", "O", "O", "O", "O", "O", "O", "O", "O", "O", "In", "Al", "In", "Al", "Ga", "Ga", "Ga", "Ga"], "cell": [[12.254, 0.0, 0.0], [0.0, 3.039, 0.0], [-1.319117, 0.0, 5.817896]], "positions": [[1.738834, -0.0, 0.640081], [8.173853, 1.5195, 0.595891], [5.606272, -0.0, 1.463696], [11.862342, 1.5195, 1.456907], [9.720097, 0.0, 2.680736], [3.267965, 1.5195, 2.35381], [1.214786, -0.0, 3.13716], [7.666918, 1.5195, 3.464086], [5.328612, 0.0, 4.3542], [-0.927459, 1.5195, 4.360989], [9.19605, 0.0, 5.177815], [2.76103, 1.5195, 5.222005], [7.685194, -0.0, 1.931999], [1.407566, 1.5195, 1.752576], [3.249689, 0.0, 3.885897], [9.527317, 1.5195, 4.06532], [10.880198, -0.0, 1.184404], [4.627253, 1.5195, 1.117411], [0.054685, 0.0, 4.633492], [6.307631, 1.5195, 4.700485]]}}, {"material": "β-AlGaO₃", "is_an_ordered_model_of_an_alloy": true, "strains_along_the_cell_vectors_in_the_plane_percent": [1.85, 2.19], "principal_strains_in_the_plane_percent": [1.85, 2.19], "strain_along_the_growth_percent": -1.2, "mean_bonds_A": {"Al–O": 1.953, "Ga–O in tetrahedra": 1.854}, "electronic_permittivity_r2scan": 3.37, "share_of_exact_exchange": 0.297, "orbitals_of_the_edges_r2scan": {"valence": {"O 2p": 0.987, "Ga 3d": 0.01}, "conduction": {"O 2s": 0.306, "O 2p": 0.055, "Al 3s": 0.208, "Ga 4s": 0.427}}, "gap_eV": {"r²SCAN": 3.703, "HSE06": 4.825, "dielectric-dependent hybrid": 6.044, "that hybrid with spin–orbit coupling": 6.044}, "structure_before_relaxing_A": {"symbols": ["O", "O", "O", "O", "O", "O", "O", "O", "O", "O", "O", "O", "Al", "Al", "Al", "Al", "Ga", "Ga", "Ga", "Ga"], "cell": [[12.254, 0.0, 0.0], [0.0, 3.039, 0.0], [-1.359069, 0.0, 5.479847]], "positions": [[1.872412, 0.0, 0.602783], [7.999412, 1.5195, 0.602783], [5.728703, 0.0, 1.408321], [11.855703, 1.5195, 1.408321], [9.540145, 0.0, 2.394693], [3.413145, 1.5195, 2.394693], [1.354786, 0.0, 3.085154], [7.481786, 1.5195, 3.085154], [5.166228, 0.0, 4.071526], [-0.960772, 1.5195, 4.071526], [9.022519, 0.0, 4.877064], [2.895519, 1.5195, 4.877064], [7.660892, 0.0, 1.720672], [1.533892, 1.5195, 1.720672], [3.234039, 0.0, 3.759175], [9.361039, 1.5195, 3.759175], [10.872531, 0.0, 1.123369], [4.745531, 1.5195, 1.123369], [0.0224, 0.0, 4.356478], [6.1494, 1.5195, 4.356478]]}, "structure_after_relaxing_A": {"symbols": ["O", "O", "O", "O", "O", "O", "O", "O", "O", "O", "O", "O", "Al", "Al", "Al", "Al", "Ga", "Ga", "Ga", "Ga"], "cell": [[12.254, 0.0, 0.0], [0.0, 3.039, 0.0], [-1.439284, 0.0, 5.479322]], "positions": [[1.796307, -0.0, 0.633096], [7.923307, 1.5195, 0.633096], [5.776248, -0.0, 1.439448], [11.903248, 1.5195, 1.439448], [9.463234, 0.0, 2.381078], [3.336234, 1.5195, 2.381078], [1.351483, -0.0, 3.098244], [7.478483, 1.5195, 3.098244], [5.038468, -0.0, 4.039874], [-1.088532, 1.5195, 4.039874], [9.01841, 0.0, 4.846226], [2.89141, 1.5195, 4.846226], [7.634538, -0.0, 1.730602], [1.507538, 1.5195, 1.730602], [3.180178, 0.0, 3.74872], [9.307178, 1.5195, 3.74872], [10.885902, -0.0, 1.147825], [4.758902, 1.5195, 1.147825], [-0.071186, 0.0, 4.331497], [6.055814, 1.5195, 4.331497]]}}], "superlattice": {"thicknesses_A": {"β-Al₀.₅In₀.₅GaO₃": 14.5, "β-AlGaO₃": 13.7}, "atoms_held": [1, 4, 7, 10, 13, 16, 19, 21, 23, 25, 26, 28, 31, 34, 37, 39, 41, 44, 46, 48, 51, 53, 54, 56, 58, 60, 63, 66, 69, 72, 75, 78, 80, 82, 85, 88, 91, 93, 95, 98], "structure_before_relaxing_A": {"symbols": ["O", "O", "O", "O", "O", "O", "O", "O", "O", "O", "O", "O", "O", "O", "O", "O", "O", "O", "O", "O", "O", "O", "O", "O", "O", "O", "O", "O", "O", "O", "In", "In", "In", "Al", "Al", "Al", "In", "In", "Al", "Al", "Ga", "Ga", "Ga", "Ga", "Ga", "Ga", "Ga", "Ga", "Ga", "Ga", "O", "O", "O", "O", "O", "O", "O", "O", "O", "O", "O", "O", "O", "O", "O", "O", "O", "O", "O", "O", "O", "O", "O", "O", "O", "O", "O", "O", "O", "O", "Al", "Al", "Al", "Al", "Al", "Al", "Al", "Al", "Al", "Al", "Ga", "Ga", "Ga", "Ga", "Ga", "Ga", "Ga", "Ga", "Ga", "Ga"], "cell": [[12.254, 0.0, 0.0], [0.0, 3.039, 0.0], [5.357998, 0.0, 28.243045]], "positions": [[1.738834, 0.0, 0.640081], [12.673717, 0.0, 6.457977], [11.3546, 0.0, 12.275873], [8.173853, 1.5195, 0.595891], [6.854736, 1.5195, 6.413787], [5.535619, 1.5195, 12.231683], [5.606272, 0.0, 1.463696], [4.287155, 0.0, 7.281592], [2.968038, 0.0, 13.099488], [11.862342, 1.5195, 1.456907], [10.543225, 1.5195, 7.274803], [9.224108, 1.5195, 13.092699], [9.720097, 0.0, 2.680736], [8.40098, 0.0, 8.498632], [7.081863, 0.0, 14.316528], [3.267965, 1.5195, 2.35381], [1.948848, 1.5195, 8.171706], [12.883731, 1.5195, 13.989602], [1.214786, 0.0, 3.13716], [12.149669, 0.0, 8.955056], [7.666918, 1.5195, 3.464086], [6.347801, 1.5195, 9.281982], [5.328612, 0.0, 4.3542], [4.009495, 0.0, 10.172096], [11.326541, 1.5195, 4.360989], [10.007424, 1.5195, 10.178885], [9.19605, 0.0, 5.177815], [7.876933, 0.0, 10.995711], [2.76103, 1.5195, 5.222005], [13.695913, 1.5195, 11.039901], [7.685194, 0.0, 1.931999], [6.366077, 0.0, 7.749895], [5.04696, 0.0, 13.567791], [1.407566, 1.5195, 1.752576], [12.342449, 1.5195, 7.570472], [11.023332, 1.5195, 13.388368], [3.249689, 0.0, 3.885897], [1.930572, 0.0, 9.703793], [9.527317, 1.5195, 4.06532], [8.2082, 1.5195, 9.883216], [10.880198, 0.0, 1.184404], [9.561081, 0.0, 7.0023], [8.241964, 0.0, 12.820196], [4.627253, 1.5195, 1.117411], [3.308136, 1.5195, 6.935307], [14.243019, 1.5195, 12.753203], [12.308685, 0.0, 4.633492], [10.989568, 0.0, 10.451388], [6.307631, 1.5195, 4.700485], [4.988514, 1.5195, 10.518381], [10.032872, 0.0, 17.917497], [8.593588, 0.0, 23.396819], [3.905872, 1.5195, 17.917497], [14.720588, 1.5195, 23.396819], [14.012813, 0.0, 18.723849], [12.573529, 0.0, 24.203171], [7.885813, 1.5195, 18.723849], [6.446529, 1.5195, 24.203171], [5.445799, 0.0, 19.665479], [16.260515, 0.0, 25.144801], [11.572799, 1.5195, 19.665479], [10.133515, 1.5195, 25.144801], [11.027332, 0.0, 14.903323], [9.588048, 0.0, 20.382645], [8.148764, 0.0, 25.861967], [4.900332, 1.5195, 14.903323], [15.715048, 1.5195, 20.382645], [14.275764, 1.5195, 25.861967], [14.714317, 0.0, 15.844953], [13.275033, 0.0, 21.324275], [11.835749, 0.0, 26.803597], [8.587317, 1.5195, 15.844953], [7.148033, 1.5195, 21.324275], [5.708749, 1.5195, 26.803597], [6.440259, 0.0, 16.651305], [5.000975, 0.0, 22.130627], [15.815691, 0.0, 27.609949], [12.567259, 1.5195, 16.651305], [11.127975, 1.5195, 22.130627], [9.688691, 1.5195, 27.609949], [3.617103, 0.0, 19.015003], [14.431819, 0.0, 24.494325], [9.744103, 1.5195, 19.015003], [8.304819, 1.5195, 24.494325], [12.856027, 0.0, 15.553799], [11.416743, 0.0, 21.033121], [9.977459, 0.0, 26.512443], [6.729027, 1.5195, 15.553799], [5.289743, 1.5195, 21.033121], [16.104459, 1.5195, 26.512443], [6.868467, 0.0, 18.432226], [5.429183, 0.0, 23.911548], [12.995467, 1.5195, 18.432226], [11.556183, 1.5195, 23.911548], [9.604663, 0.0, 16.136576], [8.165379, 0.0, 21.615898], [6.726095, 0.0, 27.09522], [3.477663, 1.5195, 16.136576], [14.292379, 1.5195, 21.615898], [12.853095, 1.5195, 27.09522]]}, "structure_after_relaxing_A": {"symbols": ["O", "O", "O", "O", "O", "O", "O", "O", "O", "O", "O", "O", "O", "O", "O", "O", "O", "O", "O", "O", "O", "O", "O", "O", "O", "O", "O", "O", "O", "O", "In", "In", "In", "Al", "Al", "Al", "In", "In", "Al", "Al", "Ga", "Ga", "Ga", "Ga", "Ga", "Ga", "Ga", "Ga", "Ga", "Ga", "O", "O", "O", "O", "O", "O", "O", "O", "O", "O", "O", "O", "O", "O", "O", "O", "O", "O", "O", "O", "O", "O", "O", "O", "O", "O", "O", "O", "O", "O", "Al", "Al", "Al", "Al", "Al", "Al", "Al", "Al", "Al", "Al", "Ga", "Ga", "Ga", "Ga", "Ga", "Ga", "Ga", "Ga", "Ga", "Ga"], "cell": [[12.254, 0.0, 0.0], [0.0, 3.039, 0.0], [5.357998, 0.0, 28.243045]], "positions": [[1.767295, -0.0, 0.681806], [12.673717, 0.0, 6.457977], [11.399706, 0.0, 12.298065], [8.082818, 1.5195, 0.529086], [6.854736, 1.5195, 6.413787], [5.536588, 1.5195, 12.205269], [5.572597, -0.0, 1.527755], [4.287155, 0.0, 7.281592], [2.910423, 0.0, 12.990345], [11.883231, 1.5195, 1.469979], [10.543225, 1.5195, 7.274803], [9.269228, 1.5195, 13.126485], [9.703413, -0.0, 2.67375], [8.40098, 0.0, 8.498632], [7.019498, 0.0, 14.229387], [3.273803, 1.5195, 2.350829], [1.948848, 1.5195, 8.171706], [12.893954, 1.5195, 14.132815], [1.223431, -0.0, 3.152259], [12.149669, 0.0, 8.955056], [7.660736, 1.5195, 3.448799], [6.347801, 1.5195, 9.281982], [5.326595, -0.0, 4.387285], [4.009495, 0.0, 10.172096], [11.321779, 1.5195, 4.348081], [10.007424, 1.5195, 10.178885], [9.19605, 0.0, 5.177815], [7.894269, 0.0, 10.997461], [2.76103, 1.5195, 5.222005], [13.634459, 1.5195, 11.032725], [7.670916, 0.0, 1.890382], [6.366077, 0.0, 7.749895], [4.96026, 0.0, 13.500445], [1.423328, 1.5195, 1.800411], [12.342449, 1.5195, 7.570472], [11.090694, 1.5195, 13.418659], [3.271926, 0.0, 3.887644], [1.930572, 0.0, 9.703793], [9.510292, 1.5195, 4.065405], [8.2082, 1.5195, 9.883216], [10.892953, -0.0, 1.225045], [9.561081, 0.0, 7.0023], [8.265941, 0.0, 12.808523], [4.634418, 1.5195, 1.094374], [3.308136, 1.5195, 6.935307], [14.149575, 1.5195, 12.772831], [12.308685, 0.0, 4.633492], [11.003953, -0.0, 10.459655], [6.307631, 1.5195, 4.700485], [4.979701, 1.5195, 10.503295], [10.049645, 0.0, 17.920384], [8.593588, 0.0, 23.396819], [3.876648, 1.5195, 17.917599], [14.720588, 1.5195, 23.396819], [14.012813, 0.0, 18.723849], [12.573238, -0.0, 24.223535], [7.885813, 1.5195, 18.723849], [6.442485, 1.5195, 24.19389], [5.445799, 0.0, 19.665479], [16.268648, -0.0, 25.1618], [11.572799, 1.5195, 19.665479], [10.128192, 1.5195, 25.134442], [10.972126, 0.0, 14.825318], [9.588048, 0.0, 20.382645], [8.131964, -0.0, 25.855526], [4.884789, 1.5195, 15.036342], [15.715048, 1.5195, 20.382645], [14.28703, 1.5195, 25.857765], [14.666442, 0.0, 15.760011], [13.275033, 0.0, 21.324275], [11.807358, -0.0, 26.830989], [8.636713, 1.5195, 15.864978], [7.148033, 1.5195, 21.324275], [5.723772, 1.5195, 26.814753], [6.489222, 0.0, 16.657318], [5.000975, 0.0, 22.130627], [15.843593, -0.0, 27.658035], [12.5444, 1.5195, 16.618699], [11.127975, 1.5195, 22.130627], [9.642592, 1.5195, 27.56445], [3.617103, 0.0, 19.015003], [14.451193, 0.0, 24.500212], [9.744103, 1.5195, 19.015003], [8.28629, 1.5195, 24.491289], [12.781472, 0.0, 15.485306], [11.416743, 0.0, 21.033121], [9.955709, 0.0, 26.476259], [6.809827, 1.5195, 15.570589], [5.289743, 1.5195, 21.033121], [16.116606, 1.5195, 26.56035], [6.87642, -0.0, 18.437155], [5.429183, 0.0, 23.911548], [12.981933, 1.5195, 18.411945], [11.556183, 1.5195, 23.911548], [9.628193, 0.0, 16.130522], [8.165379, 0.0, 21.615898], [6.728073, -0.0, 27.133916], [3.391422, 1.5195, 16.162067], [14.292379, 1.5195, 21.615898], [12.848979, 1.5195, 27.051961]]}}, "run_times": ["r²SCAN relaxation of a strained layer in the DFT code (20 atoms): 42 s on 16 vCPUs (Intel Xeon).", "r²SCAN bands and permittivity of a strained layer in the DFT code (20 atoms): 69 s on 16 vCPUs (AMD EPYC).", "r²SCAN, HSE06, dielectric-dependent hybrid and spin–orbit levels of a strained layer in the DFT code (20 atoms): 65 s on 16 vCPUs (AMD EPYC).", "r²SCAN relaxation of a strained layer in the DFT code (20 atoms): 17 s on 16 vCPUs (AMD EPYC).", "r²SCAN bands and permittivity of a strained layer in the DFT code (20 atoms): 202 s on 16 vCPUs (AMD EPYC).", "r²SCAN, HSE06, dielectric-dependent hybrid and spin–orbit levels of a strained layer in the DFT code (20 atoms): 48 s on 16 vCPUs (AMD EPYC).", "r²SCAN relaxation of the superlattice (100 atoms): 208 s on 16 vCPUs (Intel Xeon)."]}